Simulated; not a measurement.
{"formula": "Cs2PaW3O12", "space_group": "R-3m", "property": "Bader charges", "method": {"name": "r²SCAN, with Bader's analysis of the density", "program": "our DFT code", "known_error": "In our tests on over 100 crystals, our DFT code's and VASP's mean charges of an element differed by 0.01 e in the median, and by about 0.3 e at most, in perchlorates, where our DFT code's match a calculation with all the electrons."}, "notes": ["A Bader charge is not an oxidation state: in a salt it's usually smaller, and in an alloy it also counts how the atoms share the space.", "Our own script averages the atoms' charges, and gives any maximum of the density on a bond between two like atoms of a non-metal or metalloid to those atoms.", "Electrons between the atoms, as in an electride, count as an atom's unless the density has a maximum there.", "The values leave out spin–orbit coupling.", "The remaining notes are on the crystal's structure and ground state.", "Few compounds of Pa have been made, so a missing competing phase is likelier than usual."], "structure": {"cell": {"a": 7.352, "c": 18.983}, "sites": [["Cs", "6c", 0, 0, 0.3809], ["Pa", "3a", 0, 0, 0], ["W", "9d", 0.5, 0, 0.5], ["O", "18h", 0.1223, 0.8777, 0.1791], ["O", "18h", 0.1386, 0.8614, 0.9328]], "relaxed_in": "r²SCAN", "starting_structure": "a calculated one from the Alexandria database"}, "values": {"mean_charges_e": {"Cs": 0.92, "Pa": 2.98, "W": 3.11, "O": -1.18}, "mean_basin_volumes_Å3": {"Cs": 37.7, "Pa": 15.9, "W": 8.8, "O": 14.9}}, "ground_state": {"method": "r²SCAN", "program": "our DFT code", "energy_above_hull_meV_per_atom": 24, "magnetic_order": "none"}, "notes_on_the_results": {"notes": ["The remaining notes are on the crystal's structure and ground state.", "The ground state's Fermi level lies about 0.2 eV above a gap of about 2.5 eV, with 1 electron between them for every 18 atoms."]}, "run_times": {"this_property": ["Our DFT code, r²SCAN single point with Bader charges (18 atoms, 7×7×7 k-mesh, spin-polarised): 32 s on 16 vCPUs (Intel Xeon)."]}}